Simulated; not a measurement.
{"formula": "Fe3O4F2", "space_group": "C2/m", "property": "orbital make-up of the electronic states", "method": {"name": "r²SCAN+U (U = 2.5 eV on Fe), with Löwdin's projections of the states", "program": "our DFT code", "known_error": "In our tests on eleven compounds of Cr to Ni, VASP's U, which acts on other orbitals than our DFT code's, gave the d states 1 to 9 points more of the valence edge, in one made the lowest empty state another band's, and moved the d states' centre up by up to 0.4 eV and the anion's p down by up to 0.6 in the five where those were compared, while another choice of orbitals often changes a share by 10 to 60% of itself."}, "notes": ["Our DFT code projects the states on free atoms' orbitals, made orthogonal by Löwdin's method, and our own script averages over energy, so counts and shares are approximate.", "A shell's centre is the mean energy of the middle 80% of its filled states, over all its element's atoms, and its marks are the means around their 10% and 90% points. Its count includes its share of the bonds, so a formally empty shell has one too.", "What a shell has below the lowest energy that is counted, as in the 2s bands of N, O and F, is left out, so its count can be short.", "Energies are from the valence-band top, and states are counted down to −12 eV. A shell may have gaps between its marks, so its centre is a mean and needn't be a level. Weight in a distant band can pull a mark far out, and the centre too.", "The U lowers the filled states of the shell that it acts on and raises the empty ones, so these figures depend on its size.", "The shares of the highest filled and the lowest empty state are means over any states that are degenerate with them. Those within 0.3 eV can differ, since a flatter band nearby can outweigh that state.", "The rest of the states lies in shells that aren't named, such as most elements' outer s, or in no orbital, as between the atoms. Most metals' empty p shells aren't projected on, so their neighbours' counts and shares take in part of that weight.", "The remaining notes are on the crystal's structure and ground state.", "In our tests on oxides, the gap in r²SCAN with a U missed measured ones by 0.5 eV on average, and was about as often too wide as too narrow.", "r²SCAN+U can choose the wrong magnetic order, or give one to a crystal that really has none."], "caution": "The crystal's structure or ground state is in some doubt; see the notes after the results.", "structure": {"cell": {"a": 9.168, "b": 6.27, "c": 7.379, "beta": 115.63}, "sites": [["Fe", "2a", 0, 0, 0], ["Fe", "2c", 0, 0, 0.5], ["Fe", "4i", 0.3179, 0, 0.3403], ["Fe", "4i", 0.3336, 0, 0.8297], ["O", "4g", 0, 0.2954, 0], ["O", "4i", 0.0952, 0, 0.2782], ["O", "8j", 0.1627, 0.1946, 0.6551], ["F", "4i", 0.2397, 0, 0.0355], ["F", "4i", 0.4421, 0, 0.6383]], "relaxed_in": "r²SCAN+U (U = 2.5 eV on Fe)", "starting_structure": "a calculated one from the Materials Project"}, "values": {"filled_shells": {"Fe 3d": {"electrons_per_atom": 5.6, "centre_eV": -6.04, "lower_mark_eV": -7.7, "upper_mark_eV": -2.2}, "O 2p": {"electrons_per_atom": 5.1, "centre_eV": -2.88, "lower_mark_eV": -6.3, "upper_mark_eV": -0.9}, "F 2p": {"electrons_per_atom": 5.7, "centre_eV": -5.14, "lower_mark_eV": -7.4, "upper_mark_eV": -3.0}}, "shares_within_0.3_eV_of_the_valence_band_top_percent": {"O 2p": 74, "Fe 3d": 21, "F 2p": 2, "the rest": 3}, "shares_within_0.3_eV_of_the_conduction_band_bottom_percent": {"O 2p": 57, "Fe 3d": 38, "F 2p": 1, "the rest": 5}, "shares_of_the_highest_filled_state_percent": {"O 2p": 73, "Fe 3d": 20, "F 2p": 4, "the rest": 3}, "shares_of_the_lowest_empty_state_percent": {"Fe 3d": 50, "O 2p": 44, "the rest": 6}}, "ground_state": {"method": "r²SCAN+U", "program": "our DFT code", "energy_above_hull_meV_per_atom": 97, "magnetic_order": "ferrimagnetic"}, "notes_on_the_results": {"notes": ["The remaining notes are on the crystal's structure and ground state.", "Another structure of this formula, one from the Materials Project in space group Pnnm, lies 20 meV per atom below the crystal.", "The electrons with a U may settle in several states, and this is the lowest that a search found in this cell."]}, "run_times": {"this_property": ["Our DFT code, r²SCAN+U single point with density of states (18 atoms, 180 k-points, 1,089-point k-mesh for the density of states, spin-polarised): 99 s on 16 vCPUs (AMD EPYC)."]}}